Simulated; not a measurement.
{"subject": "Diffusion of In along the Σ9 (111)/(-1-15)[1-10] asymmetric tilt boundary of Cu (fcc)", "series": ["Solutes and the host's own atoms diffusing along the Σ9 (111)/(-1-15)[1-10] asymmetric tilt boundary of Cu (fcc), in which the moving element changes", "Diffusion of In along grain boundaries of Cu (fcc), in which the boundary changes", "Diffusion of In along the Σ9 (111)/(-1-15)[1-10] asymmetric tilt boundary of metals, in which the host changes"], "method": "Plane-wave PAW r²SCAN, at a cutoff of 450 eV, with no spin–orbit coupling, zero-point energy, tunnelling or entropy. The periodic cell has 216 sites and one defect, 7.6 Å from its images. Its size is fixed, as are the atoms at its second boundary, 13.3 Å away on one side and 11.8 Å on the other side. The perfect crystal's cell has 108 sites, and meshes that are about as dense. A learned potential proposed the defect's forms and the hops between them, some of several atoms at once, within about 4.5 Å of the boundary. An optimiser of ours then relaxed on r²SCAN's forces the forms that might be lowest, and the forms and saddles of the lowest routes, aiming at 0.03 eV/Å, on 3 k-points and with a Gaussian smearing of 0.25 eV. Those runs had no spin. It passed by those of the host's hops that the potential, corrected by the case's DFT results, put about 0.3 eV or more under their route's top. For some lesser hop it found only a path that stays under the route's top, and no saddle. Hops in which atoms pass from site to site in a ring round the cell were left out. Each relaxed hop was traced from end to end, in steps that move no atom by more than about 1 Å, so a short one may have no points but its ends and its top. No frequencies were calculated. Each energy is a single point on 24 k-points, with a search for lower electronic states, extrapolated from a smearing of 0.15 eV. There the program solves a few k-points and interpolates to the rest, and the search's trials take a coarser mesh. The other methods are such single points on r²SCAN's deciding structures, on 24 k-points, scaled to their own volume of Cu: PBEsol (360 eV, lengths × 0.9964) and RPBE (360 eV, lengths × 1.0269). Lengths, charges and moments are r²SCAN's. A route is a chain of hops that carries In on without end, at least partly along the named direction, and its migration barrier is its highest point over that defect's lowest form. A guest and its vacancy or extra atom travel together, within about half the cell's width, so routes on which they part are left out. Each activation energy counts from the lowest state in its own cell, so where the boundary binds the mover it can have a higher one than the crystal and still carry more. An activation energy adds the cost of forming that defect from the lowest state of In in the same cell, with the host's atoms taken from or given to the perfect crystal.", "known_errors": "In random cases without a gap, a second search, twice as hard and on another potential, changed the easiest direction's value by 0.03 eV on average (2% of the mean value), and by over 0.1 eV in 4 of 32, and the other direction's by 0.02 eV on average (1% of the mean value), and by over 0.1 eV in 3 of 32. In tests, mostly of metals' grain boundaries, a new search in a cell of about twice the area changed the easiest direction's value by 0.15 eV on average (8% of the mean value), and by over 0.1 eV in 7 of 12, and the other direction's by 0.13 eV on average (6% of the mean value), and by over 0.1 eV in 3 of 11. One ordered boundary or interface at 0 K isn't a real one, which is more disordered and has many routes.", "lab_check": "This sort missed its lab check, of activation energies in metals. Differences between guests in one metal were off by 0.41 eV, or 148% of their measured size. Differences between metals' self-diffusion were off by 0.50 eV, or 54% of their measured size. Most guests' measurements are of the triple product, which includes segregation, and were compared with the route's top over the guest in the perfect crystal. The median of three of our higher-energy boundaries stood for a polycrystal. Each was taken in its easiest direction, though a real polycrystal needs the harder ones too.", "clean_boundary": {"method": "r²SCAN", "crystal": "fcc", "sigma": 9, "disorientation_deg": 38.94, "energy_J_m2": 0.731, "excess_volume_A": 0.14, "work_of_separation_J_m2": 2.71, "roomiest_hole_radius_A": 1.91, "roomiest_hole_radius_in_the_bulk_A": 1.79, "repeat_in_coincidence_cells": 2, "found_by": "A search of 11,649 trials on interatomic potentials, ranked by the learned PET-MAD, varied the grains' slide, the boundary's number of atoms and its repeat, at the crystal's composition. r²SCAN relaxed the lowest candidates, and this is the lowest of those that ended soundly, or the simplest that ties with it. Another form lies within 3% of its energy. A candidate whose thin grains transformed to their middles fell lower, so this form is metastable in this cell."}, "doubts": ["Some of these results are doubtful; see the notes after them."], "in_the_perfect_crystal": [{"defect": "In on a site", "searched": {"PET-MAD": {"starts": 5, "forms": 1}, "r²SCAN": {"forms": 1}}, "forms": [{"form": "A", "In": {"neighbours_A": {"Cu": [2.61, 2.61, 2.61, 2.61, 2.61, 2.62, 2.62, 2.62, 2.62, 2.62, 2.62, 2.62]}, "next_atom_beyond_those_A": 3.58, "Voronoi_volume_A3": 12.6, "from_the_nearest_Cu_site_A": 0.0, "Bader_charge_e": 0.42}, "over_the_lowest_form_eV": {"r²SCAN": 0.0}}], "lowest_form_over_the_lowest_state_of_In_here_eV": {"r²SCAN": 0.0, "PBEsol": 0.0, "RPBE": 0.0}}, {"defect": "In in place of Cu, with one Cu vacancy", "searched": {"PET-MAD": {"starts": 20, "forms": 5, "paths": 9}, "r²SCAN": {"forms": 2, "paths": 2, "further_tops_looked_at": 1}}, "forms": [{"form": "A", "In": {"neighbours_A": {"Cu": [2.56, 2.56, 2.56, 2.56, 2.61, 2.61, 2.69, 2.69, 2.69, 2.69, 2.76]}, "next_atom_beyond_those_A": 3.38, "Voronoi_volume_A3": 14.1, "from_the_nearest_Cu_site_A": 0.22, "Bader_charge_e": 0.43}, "emptiest_Cu_site_before_it_was_emptied": {"neighbours_A": {"Cu": [2.53, 2.53, 2.53, 2.53, 2.53, 2.53, 2.53, 2.53, 2.53, 2.53, 2.53, 2.53]}, "next_atom_beyond_those_A": 3.58, "Voronoi_volume_A3": 11.4}, "nearest_atom_to_that_site_now_A": 2.31, "In_to_that_A": 2.31, "over_the_lowest_form_eV": {"r²SCAN": 0.0}}, {"form": "B", "In": {"neighbours_A": {"Cu": [2.61, 2.61, 2.61, 2.61, 2.61, 2.62, 2.62, 2.62, 2.62, 2.62, 2.62, 2.62]}, "next_atom_beyond_those_A": 3.56, "Voronoi_volume_A3": 12.7, "from_the_nearest_Cu_site_A": 0.02, "Bader_charge_e": 0.42}, "emptiest_Cu_site_before_it_was_emptied": {"neighbours_A": {"Cu": [2.53, 2.53, 2.53, 2.53, 2.53, 2.53, 2.53, 2.53, 2.53, 2.53, 2.53, 2.53]}, "next_atom_beyond_those_A": 3.58, "Voronoi_volume_A3": 11.4}, "nearest_atom_to_that_site_now_A": 2.43, "In_to_that_A": 4.36, "over_the_lowest_form_eV": {"r²SCAN": 0.29}}], "lowest_form_over_the_lowest_state_of_In_here_eV": {"r²SCAN": 0.86, "PBEsol": 0.96, "RPBE": 0.75}, "main_hops": [{"hop": 1, "between_forms": ["A", "A"], "atoms_that_move_A": [["In", 2.09]], "In_at_the_top": {"neighbours_A": {"Cu": [2.46, 2.46, 2.46, 2.46, 2.78, 2.79, 2.79, 2.79]}, "next_atom_beyond_those_A": 3.32, "Voronoi_volume_A3": 15.6, "Bader_charge_e": 0.5}, "top_over_its_two_ends_eV": {"r²SCAN": [0.43, 0.43]}, "top_over_the_lowest_form_eV": {"r²SCAN": 0.43}}, {"hop": 2, "between_forms": ["A", "B"], "atoms_that_move_A": [["Cu", 2.42]], "Cu_at_the_top": {"neighbours_A": {"Cu": [2.34, 2.34, 2.34, 2.35]}, "next_atom_beyond_those_A": 2.74, "Voronoi_volume_A3": 14.5, "Bader_charge_e": 0.07}, "top_over_its_two_ends_eV": {"r²SCAN": [0.83, 0.54]}, "top_over_the_lowest_form_eV": {"r²SCAN": 0.83}}], "lowest_route_in_any_direction": {"hops_in_a_repeat": 7, "repeat_A": 2.53, "highest_hop": 2, "migration_barrier_eV": {"r²SCAN": 0.83, "PBEsol": 0.84, "RPBE": 0.71}}}, {"defect": "In as an interstitial, or on a site beside an interstitial Cu atom", "not_calculated": "The learned potential put this defect's forms, and any routes that it found, over 1 eV above another's."}], "at_the_boundary": [{"defect": "In on a site", "searched": {"PET-MAD": {"starts": 42, "forms": 26}, "r²SCAN": {"forms": 1}}, "forms": [{"form": "A", "In": {"height_A": 1.05, "neighbours_A": {"Cu": [2.59, 2.59, 2.62, 2.62, 2.7, 2.7, 2.7, 2.7, 2.85, 2.85, 2.87, 2.87, 2.95, 3.13]}, "next_atom_beyond_those_A": 3.86, "Voronoi_volume_A3": 13.9, "from_the_nearest_Cu_site_A": 0.13, "Bader_charge_e": 0.41}, "over_the_lowest_form_eV": {"r²SCAN": 0.0}}], "lowest_form_over_the_lowest_state_of_In_here_eV": {"r²SCAN": 0.0, "PBEsol": 0.0, "RPBE": 0.0}}, {"defect": "In in place of Cu, with one Cu vacancy", "searched": {"PET-MAD": {"starts": 292, "forms": 277, "paths": 482}, "r²SCAN": {"forms": 33, "paths": 26, "further_tops_looked_at": 9}}, "forms": [{"form": "A", "In": {"height_A": 0.91, "neighbours_A": {"Cu": [2.54, 2.54, 2.66, 2.71, 2.77, 2.79, 2.8, 2.8, 2.83, 2.84, 2.85, 2.9, 2.94]}, "next_atom_beyond_those_A": 3.62, "Voronoi_volume_A3": 15.0, "from_the_nearest_Cu_site_A": 0.34, "Bader_charge_e": 0.44}, "emptiest_Cu_site_before_it_was_emptied": {"height_A": 0.35, "neighbours_A": {"Cu": [2.41, 2.41, 2.42, 2.42, 2.47, 2.47, 2.52, 2.53, 2.53, 2.53]}, "next_atom_beyond_those_A": 3.04, "Voronoi_volume_A3": 11.6}, "nearest_atom_to_that_site_now_A": 2.13, "In_to_that_A": 2.13, "over_the_lowest_form_eV": {"r²SCAN": 0.0}}, {"form": "B", "In": {"height_A": 2.84, "neighbours_A": {"Cu": [2.64, 2.64, 2.67, 2.67, 2.67, 2.67, 2.8, 2.81, 2.93, 2.99, 3.01, 3.12, 3.13]}, "next_atom_beyond_those_A": 3.45, "Voronoi_volume_A3": 15.9, "from_the_nearest_Cu_site_A": 0.69, "Bader_charge_e": 0.48}, "emptiest_Cu_site_before_it_was_emptied": {"height_A": 2.79, "neighbours_A": {"Cu": [2.43, 2.44, 2.44, 2.51, 2.51, 2.53, 2.53, 2.56, 2.56, 2.56, 2.56]}, "next_atom_beyond_those_A": 3.5, "Voronoi_volume_A3": 11.7}, "nearest_atom_to_that_site_now_A": 1.81, "In_to_that_A": 1.81, "over_the_lowest_form_eV": {"r²SCAN": 0.03}}, {"form": "C", "In": {"height_A": 1.49, "neighbours_A": {"Cu": [2.6, 2.6, 2.61, 2.61, 2.73, 2.73, 2.77, 2.78, 2.9, 2.93, 3.09]}, "next_atom_beyond_those_A": 3.35, "Voronoi_volume_A3": 15.9, "from_the_nearest_Cu_site_A": 0.51, "Bader_charge_e": 0.49}, "emptiest_Cu_site_before_it_was_emptied": {"height_A": 2.79, "neighbours_A": {"Cu": [2.43, 2.44, 2.44, 2.51, 2.51, 2.53, 2.53, 2.56, 2.56, 2.56, 2.56]}, "next_atom_beyond_those_A": 3.5, "Voronoi_volume_A3": 11.7}, "nearest_atom_to_that_site_now_A": 1.34, "In_to_that_A": 4.17, "host_atoms_well_off_their_sites": 2, "over_the_lowest_form_eV": {"r²SCAN": 0.06}}, {"form": "D", "In": {"height_A": 1.06, "neighbours_A": {"Cu": [2.51, 2.52, 2.6, 2.65, 2.76, 2.79, 2.79, 2.87, 2.87, 2.88, 2.93, 2.95, 3.13]}, "next_atom_beyond_those_A": 3.65, "Voronoi_volume_A3": 15.5, "from_the_nearest_Cu_site_A": 0.32, "Bader_charge_e": 0.48}, "emptiest_Cu_site_before_it_was_emptied": {"height_A": 1.18, "neighbours_A": {"Cu": [2.43, 2.46, 2.46, 2.53, 2.53, 2.57, 2.57, 2.66, 2.66, 2.76, 2.82, 2.82, 2.94]}, "next_atom_beyond_those_A": 3.51, "Voronoi_volume_A3": 12.3}, "nearest_atom_to_that_site_now_A": 2.25, "In_to_that_A": 2.25, "over_the_lowest_form_eV": {"r²SCAN": 0.35}}, {"form": "E", "In": {"height_A": 1.03, "neighbours_A": {"Cu": [2.52, 2.56, 2.56, 2.59, 2.59, 2.71, 2.71, 2.79, 2.79, 2.84, 2.86, 2.86]}, "next_atom_beyond_those_A": 3.44, "Voronoi_volume_A3": 13.9, "from_the_nearest_Cu_site_A": 0.16, "Bader_charge_e": 0.41}, "emptiest_Cu_site_before_it_was_emptied": {"height_A": 1.53, "neighbours_A": {"Cu": [2.42, 2.42, 2.42, 2.51, 2.51, 2.53, 2.53, 2.53, 2.53, 2.61, 2.61, 2.94]}, "next_atom_beyond_those_A": 3.5, "Voronoi_volume_A3": 11.5}, "nearest_atom_to_that_site_now_A": 2.29, "In_to_that_A": 2.81, "over_the_lowest_form_eV": {"r²SCAN": 0.57}}, {"form": "F", "In": {"height_A": 1.05, "neighbours_A": {"Cu": [2.52, 2.56, 2.58, 2.61, 2.61, 2.68, 2.68, 2.81, 2.83, 2.83, 2.84, 2.88, 2.89]}, "next_atom_beyond_those_A": 3.49, "Voronoi_volume_A3": 13.6, "from_the_nearest_Cu_site_A": 0.15, "Bader_charge_e": 0.41}, "emptiest_Cu_site_before_it_was_emptied": {"height_A": 0.7, "neighbours_A": {"Cu": [2.4, 2.43, 2.52, 2.53, 2.53, 2.53, 2.53, 2.54, 2.54, 2.6, 2.6]}, "next_atom_beyond_those_A": 3.49, "Voronoi_volume_A3": 11.8}, "nearest_atom_to_that_site_now_A": 2.2, "In_to_that_A": 3.44, "over_the_lowest_form_eV": {"r²SCAN": 0.6}}, {"form": "G", "In": {"height_A": 1.4, "neighbours_A": {"Cu": [2.54, 2.54, 2.57, 2.58, 2.58, 2.58, 2.58, 2.68, 2.69, 2.73, 2.73]}, "next_atom_beyond_those_A": 3.52, "Voronoi_volume_A3": 13.7, "from_the_nearest_Cu_site_A": 0.24, "Bader_charge_e": 0.39}, "emptiest_Cu_site_before_it_was_emptied": {"height_A": 1.18, "neighbours_A": {"Cu": [2.43, 2.46, 2.46, 2.53, 2.53, 2.57, 2.57, 2.66, 2.66, 2.76, 2.82, 2.82, 2.94]}, "next_atom_beyond_those_A": 3.51, "Voronoi_volume_A3": 12.3}, "nearest_atom_to_that_site_now_A": 2.34, "In_to_that_A": 2.74, "over_the_lowest_form_eV": {"r²SCAN": 0.9}}, {"form": "H", "In": {"height_A": 0.41, "neighbours_A": {"Cu": [2.52, 2.52, 2.53, 2.54, 2.57, 2.58, 2.59, 2.6, 2.65, 2.67, 2.97, 3.2]}, "next_atom_beyond_those_A": 3.59, "Voronoi_volume_A3": 13.1, "from_the_nearest_Cu_site_A": 0.09, "Bader_charge_e": 0.42}, "emptiest_Cu_site_before_it_was_emptied": {"height_A": 0.48, "neighbours_A": {"Cu": [2.43, 2.44, 2.47, 2.52, 2.52, 2.53, 2.53, 2.53, 2.53, 2.53, 2.53]}, "next_atom_beyond_those_A": 3.5, "Voronoi_volume_A3": 11.6}, "nearest_atom_to_that_site_now_A": 2.27, "In_to_that_A": 4.78, "over_the_lowest_form_eV": {"r²SCAN": 0.99}}, {"form": "I", "In": {"height_A": 0.34, "neighbours_A": {"Cu": [2.52, 2.53, 2.53, 2.53, 2.56, 2.58, 2.59, 2.59, 2.61, 2.64]}, "next_atom_beyond_those_A": 3.08, "Voronoi_volume_A3": 13.0, "from_the_nearest_Cu_site_A": 0.03, "Bader_charge_e": 0.4}, "emptiest_Cu_site_before_it_was_emptied": {"height_A": 1.42, "neighbours_A": {"Cu": [2.43, 2.47, 2.47, 2.53, 2.53, 2.56, 2.56, 2.59, 2.59, 2.68, 2.81, 2.81]}, "next_atom_beyond_those_A": 3.17, "Voronoi_volume_A3": 12.1}, "nearest_atom_to_that_site_now_A": 2.31, "In_to_that_A": 4.02, "over_the_lowest_form_eV": {"r²SCAN": 1.14}}], "lowest_form_over_the_lowest_state_of_In_here_eV": {"r²SCAN": 0.62, "PBEsol": 0.69, "RPBE": 0.54}, "main_hops": [{"hop": 1, "between_forms": ["D", "D"], "atoms_that_move_A": [["In", 1.96]], "In_at_the_top": {"height_A": 0.97, "neighbours_A": {"Cu": [2.41, 2.53, 2.63, 2.65, 2.66, 2.68]}, "next_atom_beyond_those_A": 3.04, "Voronoi_volume_A3": 16.8, "Bader_charge_e": 0.53}, "top_over_its_two_ends_eV": {"r²SCAN": [0.21, 0.21]}, "top_over_the_lowest_form_eV": {"r²SCAN": 0.56}}, {"hop": 2, "between_forms": ["one that isn't listed", "F"], "atoms_that_move_A": [["Cu", 2.37]], "Cu_at_the_top": {"height_A": 0.66, "neighbours_A": {"Cu": [2.36, 2.43, 2.46, 2.53, 2.55, 2.66, 2.7, 2.73, 2.79], "In": [2.52]}, "next_atom_beyond_those_A": 3.25, "Voronoi_volume_A3": 13.6, "Bader_charge_e": -0.0}, "top": "Its higher end, as no barrier was found between the two.", "top_over_the_lowest_form_eV": {"r²SCAN": 0.6}}, {"hop": 3, "between_forms": ["D", "F"], "atoms_that_move_A": [["Cu", 2.04]], "Cu_at_the_top": {"height_A": 0.7, "neighbours_A": {"Cu": [2.41, 2.44, 2.51, 2.55, 2.55, 2.62, 2.62, 2.83], "In": [2.84]}, "next_atom_beyond_those_A": 3.29, "Voronoi_volume_A3": 14.8, "Bader_charge_e": 0.04}, "top_over_its_two_ends_eV": {"r²SCAN": [0.29, 0.04]}, "top_over_the_lowest_form_eV": {"r²SCAN": 0.64}}, {"hop": 4, "between_forms": ["G", "E"], "atoms_that_move_A": [["In", 2.61]], "In_at_the_top": {"height_A": 0.47, "neighbours_A": {"Cu": [2.44, 2.44, 2.45, 2.45]}, "next_atom_beyond_those_A": 2.76, "Voronoi_volume_A3": 15.7, "Bader_charge_e": 0.46}, "top_over_its_two_ends_eV": {"r²SCAN": [0.48, 0.81]}, "top_over_the_lowest_form_eV": {"r²SCAN": 1.38}}, {"hop": 5, "between_forms": ["one that isn't listed", "one that isn't listed"], "atoms_that_move_A": [["Cu", 2.44]], "Cu_at_the_top": {"height_A": 0.41, "neighbours_A": {"Cu": [2.31, 2.34, 2.41, 2.53, 2.61, 2.79], "In": [2.5]}, "next_atom_beyond_those_A": 3.0, "Voronoi_volume_A3": 14.3, "Bader_charge_e": 0.03}, "top_over_the_lowest_form_eV": {"r²SCAN": 1.39}}, {"hop": 6, "between_forms": ["one that isn't listed", "one that isn't listed"], "atoms_that_move_A": [["In", 2.57]], "In_at_the_top": {"height_A": 1.63, "neighbours_A": {"Cu": [2.42, 2.43, 2.46, 2.54, 2.61, 2.64, 2.73, 2.83]}, "next_atom_beyond_those_A": 3.06, "Voronoi_volume_A3": 15.1, "Bader_charge_e": 0.48}, "top_over_the_lowest_form_eV": {"r²SCAN": 1.39}}, {"hop": 7, "between_forms": ["H", "I"], "atoms_that_move_A": [["Cu", 2.16]], "Cu_at_the_top": {"height_A": 0.21, "neighbours_A": {"Cu": [2.42, 2.44, 2.44, 2.45, 2.59, 2.62, 2.83, 2.88, 2.97]}, "next_atom_beyond_those_A": 3.17, "Voronoi_volume_A3": 15.0, "Bader_charge_e": 0.09}, "top_over_its_two_ends_eV": {"r²SCAN": [0.42, 0.27]}, "top_over_the_lowest_form_eV": {"r²SCAN": 1.4}}], "lowest_route_along_[1-10]": {"hops_in_a_repeat": 5, "repeat_A": {"[1-10]": 2.53, "[11-2]": 0.0}, "highest_hop": 3, "migration_barrier_eV": {"r²SCAN": 0.64, "PBEsol": 0.68, "RPBE": 0.54}}, "lowest_route_along_[11-2]": {"hops_in_a_repeat": 30, "repeat_A": {"[1-10]": 0.0, "[11-2]": 13.14}, "highest_hop": 7, "migration_barrier_eV": {"r²SCAN": 1.4, "PBEsol": 1.43, "RPBE": 1.18}}}, {"defect": "In as an interstitial, or on a site beside an interstitial Cu atom", "searched": {"PET-MAD": {"starts": 278, "forms": 101, "paths": 1749}, "r²SCAN": {"forms": 14, "paths": 8, "further_tops_looked_at": 2}}, "forms": [{"form": "A", "In": {"height_A": 1.03, "neighbours_A": {"Cu": [2.6, 2.62, 2.67, 2.67, 2.67, 2.7, 2.73, 2.75, 2.84, 2.9, 2.95, 2.95, 3.02, 3.11, 3.14]}, "next_atom_beyond_those_A": 3.89, "Voronoi_volume_A3": 14.4, "from_the_nearest_Cu_site_A": 0.09, "Bader_charge_e": 0.45}, "Cu_atom_farthest_off_a_site": {"height_A": 0.04, "neighbours_A": {"Cu": [2.17, 2.25, 2.3, 2.39, 2.43, 2.51, 2.52, 2.64, 2.64], "In": [2.84]}, "next_atom_beyond_those_A": 3.14, "Voronoi_volume_A3": 11.1, "from_the_nearest_Cu_site_A": 1.22}, "In_to_that_A": 2.84, "host_atoms_well_off_their_sites": 2, "over_the_lowest_form_eV": {"r²SCAN": 0.0}}, {"form": "B", "In": {"height_A": 0.54, "neighbours_A": {"Cu": [2.58, 2.6, 2.62, 2.64, 2.65, 2.66, 2.7, 2.71, 2.72, 2.75, 2.78, 2.82]}, "next_atom_beyond_those_A": 3.39, "Voronoi_volume_A3": 13.9, "from_the_nearest_Cu_site_A": 0.27, "Bader_charge_e": 0.47}, "Cu_atom_farthest_off_a_site": {"height_A": 0.2, "neighbours_A": {"Cu": [2.21, 2.21, 2.33, 2.34, 2.38, 2.44, 2.48, 2.68, 2.83], "In": [2.64]}, "next_atom_beyond_those_A": 3.28, "Voronoi_volume_A3": 11.0, "from_the_nearest_Cu_site_A": 1.33}, "In_to_that_A": 2.64, "host_atoms_well_off_their_sites": 2, "over_the_lowest_form_eV": {"r²SCAN": 0.45}}, {"form": "C", "In": {"height_A": 0.53, "neighbours_A": {"Cu": [2.59, 2.59, 2.61, 2.62, 2.62, 2.66, 2.72, 2.72, 2.75, 2.79, 2.79, 2.87]}, "next_atom_beyond_those_A": 3.42, "Voronoi_volume_A3": 14.1, "from_the_nearest_Cu_site_A": 1.26, "Bader_charge_e": 0.47}, "Cu_atom_farthest_off_a_site": {"height_A": 0.14, "neighbours_A": {"Cu": [2.2, 2.22, 2.32, 2.35, 2.4, 2.44, 2.5, 2.63], "In": [2.62]}, "next_atom_beyond_those_A": 2.88, "Voronoi_volume_A3": 11.0, "from_the_nearest_Cu_site_A": 1.42}, "In_to_that_A": 2.62, "host_atoms_well_off_their_sites": 5, "over_the_lowest_form_eV": {"r²SCAN": 0.51}}, {"form": "D", "In": {"height_A": 0.44, "neighbours_A": {"Cu": [2.52, 2.54, 2.54, 2.56, 2.59, 2.59, 2.6, 2.6, 2.62, 2.65, 2.97]}, "next_atom_beyond_those_A": 3.33, "Voronoi_volume_A3": 13.1, "from_the_nearest_Cu_site_A": 0.09, "Bader_charge_e": 0.4}, "Cu_atom_farthest_off_a_site": {"height_A": 0.06, "neighbours_A": {"Cu": [2.16, 2.26, 2.31, 2.37, 2.37, 2.46, 2.48, 2.59, 2.63]}, "next_atom_beyond_those_A": 2.99, "Voronoi_volume_A3": 10.9, "from_the_nearest_Cu_site_A": 1.2}, "In_to_that_A": 4.58, "host_atoms_well_off_their_sites": 2, "over_the_lowest_form_eV": {"r²SCAN": 0.76}}, {"form": "E", "In": {"height_A": 0.08, "neighbours_A": {"Cu": [2.3, 2.4, 2.44, 2.47, 2.51, 2.53, 2.62, 2.7, 2.75]}, "next_atom_beyond_those_A": 2.96, "Voronoi_volume_A3": 12.5, "from_the_nearest_Cu_site_A": 1.13, "Bader_charge_e": 0.38}, "Cu_atom_farthest_off_a_site": {"height_A": 2.07, "neighbours_A": {"Cu": [2.21, 2.25, 2.38, 2.42, 2.47, 2.59, 2.62, 2.71, 2.78], "In": [2.3]}, "next_atom_beyond_those_A": 3.03, "Voronoi_volume_A3": 11.1, "from_the_nearest_Cu_site_A": 1.2}, "In_to_that_A": 2.3, "host_atoms_well_off_their_sites": 1, "over_the_lowest_form_eV": {"r²SCAN": 1.55}}], "lowest_form_over_the_lowest_state_of_In_here_eV": {"r²SCAN": 1.02, "PBEsol": 1.07, "RPBE": 0.9}, "main_hops": [{"hop": 1, "between_forms": ["C", "B"], "atoms_that_move_A": [["Cu", 2.19], ["Cu", 2.16], ["In", 1.37], ["Cu", 0.99]], "In_at_the_top": {"height_A": 0.49, "neighbours_A": {"Cu": [2.6, 2.62, 2.62, 2.65, 2.69, 2.7, 2.81, 2.85, 3.06, 3.06, 3.11, 3.12, 3.19, 3.31]}, "next_atom_beyond_those_A": 3.78, "Voronoi_volume_A3": 16.3, "Bader_charge_e": 0.52}, "top_over_its_two_ends_eV": {"r²SCAN": [0.68, 0.75]}, "top_over_the_lowest_form_eV": {"r²SCAN": 1.19}}, {"hop": 2, "between_forms": ["one that isn't listed", "one that isn't listed"], "atoms_that_move_A": [["Cu", 2.89], ["Cu", 2.65], ["In", 2.47], ["Cu", 1.23], ["Cu", 1.21], ["Cu", 1.21], ["Cu", 1.14]], "In_at_the_top": {"height_A": 0.71, "neighbours_A": {"Cu": [2.49, 2.58, 2.58, 2.66, 2.68, 2.69, 2.73, 2.74, 2.79, 2.81, 2.88, 3.04]}, "next_atom_beyond_those_A": 3.25, "Voronoi_volume_A3": 14.4, "Bader_charge_e": 0.46}, "top_over_the_lowest_form_eV": {"r²SCAN": 2.0}}, {"hop": 3, "between_forms": ["C", "one that isn't listed"], "atoms_that_move_A": [["In", 2.47], ["Cu", 2.43], ["Cu", 2.22], ["Cu", 1.25], ["Cu", 1.15], ["Cu", 0.96], ["Cu", 0.85]], "In_at_the_top": {"height_A": 0.37, "neighbours_A": {"Cu": [2.43, 2.5, 2.53, 2.56, 2.66, 2.71, 2.78, 2.87, 2.91, 2.98, 3.07]}, "next_atom_beyond_those_A": 3.19, "Voronoi_volume_A3": 14.4, "Bader_charge_e": 0.5}, "top_over_the_lowest_form_eV": {"r²SCAN": 2.06}}, {"hop": 4, "between_forms": ["D", "E"], "atoms_that_move_A": [["In", 2.68], ["Cu", 2.62], ["Cu", 2.35], ["Cu", 1.38], ["Cu", 0.97]], "In_at_the_top": {"height_A": 0.01, "neighbours_A": {"Cu": [2.36, 2.42, 2.42, 2.45, 2.48, 2.53, 2.67, 2.72, 2.9]}, "next_atom_beyond_those_A": 3.05, "Voronoi_volume_A3": 13.0, "Bader_charge_e": 0.41}, "top_over_its_two_ends_eV": {"r²SCAN": [1.31, 0.52]}, "top_over_the_lowest_form_eV": {"r²SCAN": 2.06}}], "lowest_route_along_[1-10]": {"hops_in_a_repeat": 4, "repeat_A": {"[1-10]": 2.53, "[11-2]": 0.0}, "highest_hop": 1, "migration_barrier_eV": {"r²SCAN": 1.19, "PBEsol": 1.29, "RPBE": 1.05}}, "lowest_route_along_[11-2]": {"hops_in_a_repeat": 12, "repeat_A": {"[1-10]": 0.0, "[11-2]": 13.14}, "highest_hop": 4, "migration_barrier_eV": {"r²SCAN": 2.06, "PBEsol": 2.13, "RPBE": 1.77}}}], "result": {"in the perfect crystal": {"carried_in_r²SCAN_by": "In in place of Cu, with one Cu vacancy", "activation_energy_eV": {"r²SCAN": 1.69, "PBEsol": 1.79, "RPBE": 1.46}}, "along [1-10]": {"carried_in_r²SCAN_by": "In in place of Cu, with one Cu vacancy", "activation_energy_eV": {"r²SCAN": 1.26, "PBEsol": 1.37, "RPBE": 1.08}}, "along [11-2]": {"carried_in_r²SCAN_by": "In in place of Cu, with one Cu vacancy", "activation_energy_eV": {"r²SCAN": 2.02, "PBEsol": 2.13, "RPBE": 1.72}}, "segregation_energy_eV_negative_if_bound": {"r²SCAN": -0.65, "PBEsol": -0.65, "RPBE": -0.55}, "easiest_top_over_the_lowest_state_in_the_perfect_crystal_eV": {"r²SCAN": 0.61, "PBEsol": 0.72, "RPBE": 0.53}, "easiest_direction_less_the_perfect_crystal_eV": {"r²SCAN": -0.44, "PBEsol": -0.42, "RPBE": -0.38}, "agreement": "The methods agree on the sign. In r²SCAN, PBEsol and RPBE the activation energy is lower along the boundary. They span 0.06 eV, or 14% of the largest.", "with_the_segregation_energy_counted": {"about": "That difference plus the segregation energy is the change in the activation energy of the flux of In, while it's dilute and in equilibrium with the perfect crystal. A strongly bound one soon fills its sites, and then gains less.", "easiest_direction_less_the_perfect_crystal_eV": {"r²SCAN": -1.08, "PBEsol": -1.07, "RPBE": -0.93}, "agreement": "The methods agree on the sign. In r²SCAN, PBEsol and RPBE that flux has a lower activation energy along the boundary. They span 0.15 eV, or 14% of the largest."}, "log10_rates": {"about": "The common logarithm of (kT/h) exp(−E/kT), per second, with that activation energy as E. The prefactor is assumed, and entropies and correlation are left out, so it may be off by a few powers of ten.", "at_100_C": {"easiest direction": {"r²SCAN": -4.1, "PBEsol": -5.6, "RPBE": -1.7, "spread": 3.9}, "perfect crystal": {"r²SCAN": -9.9, "PBEsol": -11.3, "RPBE": -6.8, "spread": 4.5}}, "at_400_C": {"easiest direction": {"r²SCAN": 3.7, "PBEsol": 2.9, "RPBE": 5.1, "spread": 2.2}, "perfect crystal": {"r²SCAN": 0.5, "PBEsol": -0.3, "RPBE": 2.2, "spread": 2.5}}}}, "structures": {"of": "In in place of Cu, with one Cu vacancy, at the boundary, relaxed in r²SCAN", "cell_A": [[7.5851, 0.0, 0.0], [0.0, 13.1378, 0.0], [0.0, 6.1468, 25.0538]], "boundary_at_z_A": 12.53, "symbols": "Cu Cu Cu Cu Cu Cu Cu Cu Cu Cu Cu Cu Cu Cu Cu Cu Cu Cu Cu Cu Cu Cu Cu Cu Cu Cu Cu Cu Cu Cu Cu Cu Cu Cu Cu Cu Cu Cu Cu Cu Cu Cu Cu Cu Cu Cu Cu Cu Cu Cu Cu Cu Cu Cu Cu Cu Cu Cu Cu Cu Cu Cu Cu Cu Cu Cu Cu Cu Cu Cu Cu Cu Cu Cu Cu Cu Cu Cu Cu Cu Cu Cu Cu Cu Cu Cu Cu Cu Cu Cu Cu Cu Cu Cu Cu Cu Cu Cu Cu Cu Cu Cu Cu Cu Cu Cu Cu Cu Cu Cu Cu Cu Cu Cu Cu Cu Cu Cu Cu Cu Cu Cu Cu Cu Cu Cu Cu Cu Cu Cu Cu Cu Cu Cu Cu Cu Cu Cu Cu Cu Cu Cu Cu Cu Cu Cu Cu Cu Cu Cu Cu Cu Cu Cu Cu Cu Cu Cu Cu Cu Cu Cu Cu Cu Cu Cu Cu Cu Cu Cu Cu Cu Cu Cu Cu Cu Cu Cu Cu Cu Cu Cu Cu Cu Cu Cu Cu Cu Cu Cu Cu Cu Cu Cu Cu Cu Cu Cu Cu Cu Cu Cu Cu Cu Cu Cu Cu Cu Cu Cu Cu Cu Cu Cu In", "lowest_form_A": [[1.9, 10.55, 0.31], [0.63, 3.9, 0.61], [0.63, 8.4, 0.72], [0.63, 12.74, 0.75], [1.9, 6.12, 0.78], [1.9, 1.79, 0.84], [0.63, 15.67, 23.06], [1.9, 9.43, 23.23], [0.63, 18.06, 23.55], [0.63, 11.55, 23.76], [1.9, 13.73, 23.87], [0.63, 7.41, 23.9], [4.42, 10.55, 0.31], [3.16, 3.9, 0.61], [3.16, 8.4, 0.72], [3.16, 12.74, 0.75], [4.42, 6.12, 0.78], [4.42, 1.79, 0.84], [3.16, 15.67, 23.06], [4.42, 9.43, 23.23], [3.16, 18.06, 23.55], [3.16, 11.55, 23.76], [4.42, 13.73, 23.87], [3.16, 7.41, 23.9], [6.95, 10.55, 0.31], [5.69, 3.9, 0.61], [5.69, 8.4, 0.72], [5.69, 12.74, 0.75], [6.95, 6.12, 0.78], [6.95, 1.79, 0.84], [5.69, 15.67, 23.06], [6.95, 9.43, 23.23], [5.69, 18.06, 23.55], [5.69, 11.55, 23.76], [6.95, 13.73, 23.87], [5.69, 7.41, 23.9], [0.63, 9.9, 2.62], [1.9, 12.03, 2.74], [1.9, 7.66, 2.76], [1.9, 3.29, 2.79], [0.63, 5.44, 2.81], [0.63, 1.08, 2.84], [1.9, 9.15, 4.75], [0.63, 11.31, 4.78], [0.63, 6.94, 4.82], [1.89, 13.5, 4.85], [0.63, 2.56, 4.86], [1.89, 4.74, 4.88], [0.63, 8.41, 6.83], [1.9, 10.59, 6.85], [0.63, 12.78, 6.87], [1.9, 6.21, 6.9], [1.89, 1.84, 6.92], [0.63, 4.0, 6.96], [1.89, 12.06, 8.9], [1.9, 7.7, 8.9], [0.63, 9.87, 8.91], [0.64, 5.48, 8.95], [0.64, 14.26, 8.95], [1.89, 3.25, 9.09], [0.63, 11.37, 10.92], [0.65, 7.01, 10.94], [1.89, 13.53, 10.97], [1.91, 4.74, 11.01], [1.9, 9.2, 11.02], [0.64, 15.74, 11.4], [0.66, 5.58, 12.91], [1.96, 7.74, 13.01], [1.9, 14.33, 13.2], [1.91, 3.6, 13.68], [0.64, 12.72, 14.64], [1.91, 6.13, 14.88], [0.64, 15.12, 15.25], [1.97, 8.53, 15.34], [1.91, 10.93, 15.88], [0.65, 4.33, 15.92], [1.89, 13.41, 16.68], [0.66, 6.9, 16.84], [0.65, 9.28, 17.38], [1.9, 15.82, 17.34], [0.62, 11.67, 17.94], [1.91, 5.11, 17.99], [0.63, 14.16, 18.75], [1.92, 7.62, 18.89], [0.64, 16.58, 19.4], [1.9, 9.99, 19.44], [1.89, 12.4, 19.96], [0.64, 5.83, 20.05], [1.9, 14.95, 20.82], [0.64, 8.38, 21.03], [0.63, 10.77, 21.46], [1.9, 17.27, 21.5], [0.63, 13.18, 21.9], [1.9, 6.52, 22.04], [3.16, 9.9, 2.62], [4.42, 12.03, 2.74], [4.42, 7.66, 2.76], [4.42, 3.29, 2.79], [3.16, 5.44, 2.81], [3.16, 1.08, 2.84], [4.42, 9.15, 4.74], [3.16, 11.32, 4.78], [3.16, 6.94, 4.82], [4.42, 13.5, 4.85], [3.16, 2.56, 4.86], [4.42, 4.74, 4.88], [3.16, 8.41, 6.83], [4.42, 10.59, 6.84], [3.15, 12.78, 6.87], [4.42, 6.21, 6.9], [4.42, 1.83, 6.92], [3.16, 4.0, 6.96], [4.4, 12.06, 8.89], [4.43, 7.71, 8.91], [3.16, 9.86, 8.93], [3.17, 5.48, 8.96], [3.15, 14.26, 8.97], [4.42, 3.25, 9.09], [3.1, 11.35, 10.94], [3.18, 7.01, 10.94], [4.41, 13.53, 10.96], [4.44, 4.74, 11.0], [4.42, 9.24, 11.11], [3.16, 15.72, 11.4], [4.39, 11.9, 12.84], [3.18, 5.56, 12.91], [4.47, 7.74, 13.02], [4.42, 14.36, 13.21], [3.3, 9.89, 13.59], [4.45, 3.61, 13.7], [3.1, 12.68, 14.65], [4.44, 6.12, 14.89], [3.16, 15.1, 15.24], [4.49, 8.52, 15.34], [4.42, 10.91, 15.79], [3.17, 4.31, 15.91], [4.4, 13.42, 16.69], [3.19, 6.89, 16.84], [3.19, 9.28, 17.39], [4.43, 15.82, 17.34], [3.16, 11.66, 17.94], [4.44, 5.11, 18.0], [3.16, 14.16, 18.75], [4.44, 7.62, 18.9], [3.17, 16.58, 19.4], [4.43, 10.0, 19.44], [4.42, 12.4, 19.96], [3.17, 5.83, 20.05], [4.43, 14.94, 20.82], [3.17, 8.38, 21.03], [3.16, 10.77, 21.46], [4.43, 17.27, 21.5], [3.16, 13.18, 21.9], [4.43, 6.52, 22.04], [5.69, 9.9, 2.62], [6.95, 12.03, 2.74], [6.95, 7.66, 2.76], [6.95, 3.29, 2.79], [5.69, 5.44, 2.8], [5.69, 1.08, 2.84], [6.95, 9.15, 4.74], [5.69, 11.31, 4.78], [5.69, 6.93, 4.82], [6.95, 13.5, 4.85], [5.69, 2.56, 4.87], [6.95, 4.74, 4.88], [5.69, 8.41, 6.82], [6.95, 10.59, 6.84], [5.68, 12.78, 6.87], [6.95, 6.21, 6.9], [6.95, 1.83, 6.92], [5.68, 4.0, 6.97], [6.95, 12.07, 8.89], [6.96, 7.7, 8.9], [5.68, 9.85, 8.9], [5.69, 5.48, 8.96], [5.68, 14.26, 8.95], [6.95, 3.24, 9.1], [5.66, 11.34, 10.85], [5.7, 7.02, 10.93], [6.96, 13.59, 10.92], [6.97, 4.74, 11.01], [6.94, 9.22, 11.03], [5.68, 15.74, 11.39], [6.83, 12.07, 12.78], [5.71, 5.57, 12.9], [6.98, 7.76, 13.01], [6.96, 14.44, 13.21], [5.72, 9.92, 13.56], [6.97, 3.66, 13.74], [5.66, 12.75, 14.72], [6.97, 6.14, 14.88], [5.69, 15.14, 15.26], [7.0, 8.54, 15.34], [6.94, 10.94, 15.84], [5.7, 4.34, 15.94], [6.95, 13.43, 16.69], [5.72, 6.89, 16.85], [5.71, 9.29, 17.38], [6.96, 15.83, 17.34], [5.68, 11.67, 17.92], [6.97, 5.11, 18.0], [5.69, 14.16, 18.74], [6.97, 7.62, 18.9], [5.7, 16.58, 19.4], [6.96, 10.0, 19.44], [6.95, 12.4, 19.96], [5.7, 5.83, 20.05], [6.95, 14.95, 20.82], [5.7, 8.38, 21.03], [5.69, 10.78, 21.46], [6.96, 17.27, 21.5], [5.69, 13.18, 21.91], [6.96, 6.52, 22.04], [0.78, 10.14, 13.44]], "top_of_the_easiest_route_A": [[1.9, 10.55, 0.31], [0.63, 3.9, 0.61], [0.63, 8.4, 0.72], [0.63, 12.74, 0.75], [1.9, 6.12, 0.78], [1.9, 1.79, 0.84], [0.63, 15.67, 23.06], [1.9, 9.43, 23.23], [0.63, 18.06, 23.55], [0.63, 11.55, 23.76], [1.9, 13.73, 23.87], [0.63, 7.41, 23.9], [4.42, 10.55, 0.31], [3.16, 3.9, 0.61], [3.16, 8.4, 0.72], [3.16, 12.74, 0.75], [4.42, 6.12, 0.78], [4.42, 1.79, 0.84], [3.16, 15.67, 23.06], [4.42, 9.43, 23.23], [3.16, 18.06, 23.55], [3.16, 11.55, 23.76], [4.42, 13.73, 23.87], [3.16, 7.41, 23.9], [6.95, 10.55, 0.31], [5.69, 3.9, 0.61], [5.69, 8.4, 0.72], [5.69, 12.74, 0.75], [6.95, 6.12, 0.78], [6.95, 1.79, 0.84], [5.69, 15.67, 23.06], [6.95, 9.43, 23.23], [5.69, 18.06, 23.55], [5.69, 11.55, 23.76], [6.95, 13.73, 23.87], [5.69, 7.41, 23.9], [0.63, 9.9, 2.62], [1.9, 12.03, 2.74], [1.9, 7.67, 2.76], [1.9, 3.3, 2.78], [0.63, 5.45, 2.8], [0.63, 1.08, 2.84], [1.9, 9.16, 4.74], [0.63, 11.32, 4.79], [0.64, 6.95, 4.81], [1.9, 13.5, 4.85], [0.63, 2.57, 4.86], [1.9, 4.75, 4.86], [0.63, 8.43, 6.83], [1.9, 10.59, 6.85], [0.63, 12.79, 6.87], [1.9, 6.23, 6.87], [1.9, 1.84, 6.92], [0.63, 4.02, 6.92], [1.89, 12.06, 8.88], [1.9, 7.72, 8.89], [0.63, 9.86, 8.93], [0.63, 5.51, 8.92], [0.62, 14.27, 8.96], [1.9, 3.28, 9.01], [0.62, 11.33, 10.9], [0.64, 7.04, 10.92], [1.86, 13.49, 10.94], [1.9, 4.78, 10.95], [1.91, 9.26, 11.11], [0.64, 15.69, 11.23], [1.9, 11.81, 12.89], [0.6, 5.58, 12.87], [1.89, 7.74, 13.0], [2.49, 14.16, 13.11], [0.62, 9.84, 13.54], [0.68, 12.77, 14.7], [1.9, 6.09, 14.86], [0.67, 15.1, 15.29], [1.91, 8.48, 15.32], [1.89, 10.86, 15.78], [0.62, 4.33, 15.98], [1.92, 13.41, 16.75], [0.63, 6.86, 16.82], [0.64, 9.26, 17.36], [1.91, 15.81, 17.39], [0.65, 11.63, 17.91], [1.89, 5.11, 18.04], [0.65, 14.15, 18.79], [1.9, 7.61, 18.88], [0.64, 16.58, 19.43], [1.91, 9.98, 19.43], [1.91, 12.37, 19.94], [0.63, 5.84, 20.07], [1.91, 14.94, 20.85], [0.64, 8.37, 21.02], [0.64, 10.76, 21.46], [1.9, 17.28, 21.51], [0.64, 13.16, 21.9], [1.9, 6.53, 22.05], [3.16, 9.9, 2.62], [4.42, 12.03, 2.75], [4.42, 7.67, 2.76], [4.42, 3.3, 2.78], [3.16, 5.45, 2.8], [3.16, 1.08, 2.84], [4.43, 9.16, 4.75], [3.16, 11.32, 4.79], [3.16, 6.95, 4.81], [4.43, 13.51, 4.85], [3.16, 2.57, 4.86], [4.43, 4.75, 4.86], [3.16, 8.43, 6.83], [4.42, 10.6, 6.86], [3.16, 12.79, 6.88], [4.43, 6.23, 6.88], [4.42, 1.84, 6.92], [3.16, 4.02, 6.92], [4.43, 12.09, 8.92], [4.43, 7.72, 8.9], [3.16, 9.87, 8.94], [3.16, 5.51, 8.92], [3.17, 14.26, 8.99], [4.43, 3.28, 8.99], [3.18, 11.37, 10.9], [3.17, 7.05, 10.91], [4.42, 13.6, 11.16], [4.43, 4.74, 10.94], [4.43, 9.24, 11.11], [3.17, 15.72, 11.13], [4.42, 11.9, 12.93], [3.2, 5.63, 12.85], [4.44, 7.74, 13.01], [4.6, 15.53, 13.23], [3.17, 9.85, 13.58], [3.19, 12.66, 14.82], [4.42, 6.1, 14.88], [3.25, 15.06, 15.34], [4.44, 8.5, 15.32], [4.48, 10.87, 15.78], [3.17, 4.32, 16.01], [4.47, 13.41, 16.76], [3.16, 6.86, 16.84], [3.17, 9.26, 17.35], [4.45, 15.82, 17.4], [3.18, 11.63, 17.9], [4.43, 5.11, 18.04], [3.18, 14.15, 18.79], [4.43, 7.61, 18.88], [3.17, 16.58, 19.43], [4.43, 9.98, 19.42], [4.44, 12.38, 19.94], [3.16, 5.84, 20.07], [4.44, 14.94, 20.84], [3.16, 8.37, 21.02], [3.17, 10.76, 21.46], [4.42, 17.28, 21.51], [3.17, 13.16, 21.9], [4.42, 6.53, 22.05], [5.69, 9.9, 2.62], [6.95, 12.03, 2.74], [6.95, 7.67, 2.76], [6.95, 3.3, 2.78], [5.69, 5.45, 2.8], [5.69, 1.08, 2.84], [6.96, 9.16, 4.74], [5.69, 11.32, 4.79], [5.69, 6.95, 4.81], [6.95, 13.51, 4.85], [5.69, 2.57, 4.85], [6.96, 4.75, 4.86], [5.69, 8.43, 6.83], [6.95, 10.6, 6.85], [5.69, 12.79, 6.88], [6.96, 6.23, 6.88], [6.95, 1.84, 6.92], [5.69, 4.02, 6.92], [6.95, 12.07, 8.89], [6.95, 7.72, 8.91], [5.69, 9.88, 8.94], [5.7, 5.51, 8.92], [5.68, 14.26, 8.99], [6.96, 3.29, 9.0], [5.68, 11.37, 10.92], [5.69, 7.01, 10.94], [6.94, 13.5, 10.97], [6.96, 4.76, 10.96], [6.95, 9.23, 11.11], [5.76, 15.73, 11.13], [6.96, 11.89, 12.9], [5.65, 5.49, 12.89], [6.93, 7.71, 13.01], [6.96, 14.41, 13.2], [5.69, 9.86, 13.53], [6.84, 3.62, 13.78], [5.71, 12.79, 14.73], [6.93, 6.09, 14.87], [5.75, 15.13, 15.34], [6.96, 8.5, 15.32], [6.98, 10.91, 15.74], [5.68, 4.33, 15.99], [7.0, 13.41, 16.74], [5.69, 6.87, 16.84], [5.71, 9.26, 17.36], [6.98, 15.82, 17.4], [5.72, 11.63, 17.91], [6.96, 5.11, 18.04], [5.72, 14.15, 18.79], [6.96, 7.6, 18.88], [5.7, 16.58, 19.43], [6.96, 9.97, 19.43], [6.97, 12.37, 19.95], [5.69, 5.84, 20.07], [6.97, 14.94, 20.85], [5.69, 8.37, 21.02], [5.69, 10.76, 21.46], [6.95, 17.28, 21.51], [5.7, 13.16, 21.9], [6.95, 6.53, 22.05], [2.0, 3.49, 13.56]]}, "notes_on_the_results": {"doubts": ["For In in place of Cu, with one Cu vacancy, at the boundary: the host can rebuild around it into a structure that is 0.76 eV lower in r²SCAN, at the relaxations' settings. That was set aside, so its forms here are only metastable, and a route through rebuilt ones might have a lower top.", "For In as an interstitial, or on a site beside an interstitial Cu atom, at the boundary: its highest hop along [1-10] moves 4 atoms at once, by 6.7 Å in all, in a cell only 7.6 Å wide, so its barrier may depend on that width.", "For In as an interstitial, or on a site beside an interstitial Cu atom, at the boundary: its highest hop along [11-2] moves 5 atoms at once, by 10.0 Å in all, in a cell only 7.6 Å wide, so its barrier may depend on that width."]}, "run_times": ["search for forms and paths on the learned potential PET-MAD, 21 runs (107 to 217 atoms): 1 to 5,518 s each on 8 vCPUs (AMD EPYC, AMD EPYC 9755).", "search for forms and paths on the learned potential PET-MAD, 2 runs (215 to 217 atoms): 11,248 to 26,973 s each on 16 vCPUs (AMD EPYC 9755).", "force constants on the learned potential PET-MAD, from which DFT's optimiser starts, 28 runs (215 to 217 atoms): 96 to 688 s each on 8 vCPUs (AMD EPYC 9755).", "r²SCAN relaxations of forms, paths and saddles in the DFT code, 31 runs (215 to 217 atoms): 9 to 171 s each on one H100.", "r²SCAN single point, with a search for lower electronic states, in the DFT code, 27 runs (107 to 217 atoms): 34 to 81 s each on one H100.", "PBEsol stresses of the perfect crystal, for its lattice, in the DFT code (1 atoms): 4 s on 16 vCPUs (AMD EPYC).", "PBEsol single point, with a search for lower electronic states, in the DFT code, 11 runs (215 to 217 atoms): 27 to 40 s each on one H100.", "RPBE stresses of the perfect crystal, for its lattice, in the DFT code (1 atoms): 5 s on 16 vCPUs (AMD EPYC).", "RPBE single point, with a search for lower electronic states, in the DFT code, 11 runs (215 to 217 atoms): 28 to 35 s each on one H100.", "r²SCAN single point, with a search for lower electronic states, in the DFT code, 5 runs (107 to 216 atoms): 30 to 69 s each on one H200.", "PBEsol single point, with a search for lower electronic states, in the DFT code (216 atoms): 28 s on one H200.", "RPBE single point, with a search for lower electronic states, in the DFT code (216 atoms): 29 s on one H200.", "r²SCAN relaxations of forms, paths and saddles in the DFT code, 5 runs (107 to 108 atoms): 109 to 259 s each on 8 vCPUs (AMD EPYC).", "PBEsol single point, with a search for lower electronic states, in the DFT code, 4 runs (107 to 108 atoms): 311 to 441 s each on 8 vCPUs (AMD EPYC).", "RPBE single point, with a search for lower electronic states, in the DFT code, 4 runs (107 to 108 atoms): 323 to 346 s each on 8 vCPUs (AMD EPYC).", "r²SCAN single point, with a search for lower electronic states, in the DFT code (108 atoms): 371 s on 16 vCPUs (AMD EPYC)."]}